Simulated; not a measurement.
{"formula": "Ag2HgO2", "space_group": "P4_32_12", "property": "Bader charges", "method": {"name": "r²SCAN, with Bader's analysis of the density", "program": "our DFT code", "known_error": "In our tests on over 100 crystals, our DFT code's and VASP's mean charges of an element differed by 0.01 e in the median, and by about 0.3 e at most, in perchlorates, where our DFT code's match a calculation with all the electrons."}, "notes": ["A Bader charge is not an oxidation state: in a salt it's usually smaller, and in an alloy it also counts how the atoms share the space.", "Our own script averages the atoms' charges, and gives any maximum of the density on a bond between two like atoms of a non-metal or metalloid to those atoms.", "The values leave out spin–orbit coupling.", "The remaining notes are on the crystal's structure and ground state.", "r²SCAN puts Cu's and Ag's filled d levels too high, so such a compound's gap is typically 0.8 to 1.5 eV too narrow, and can close."], "structure": {"cell": {"a": 6.222, "c": 8.371}, "sites": [["Ag", "8b", 0.0015, 0.2456, 0.1221], ["Hg", "4a", 0.7888, 0.7888, 0], ["O", "8b", 0.1233, 0.2519, 0.7334]], "relaxed_in": "r²SCAN", "starting_structure": "a measured one from the Crystallography Open Database"}, "values": {"mean_charges_e": {"Ag": 0.51, "Hg": 0.94, "O": -0.98}, "mean_basin_volumes_Å3": {"Ag": 18.5, "Hg": 20.3, "O": 11.8}}, "ground_state": {"method": "r²SCAN", "program": "our DFT code", "energy_above_hull_meV_per_atom": 0, "magnetic_order": "none"}, "run_times": {"this_property": ["Our DFT code, r²SCAN single point with Bader charges (20 atoms, 108 k-points): 36 s on 4 vCPUs (AMD EPYC)."]}}